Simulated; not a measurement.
{"subject": "A step of wet etching: the Si–H bond of Si(CH₃)₃–H, attacked in water by F⁻, with 3 further water molecules", "context": "The cluster is a free molecule that stands for one site of hydrogen-rich SiC or SiCO, with no lattice to hold it. The etchant is met in ammonium fluoride and buffered HF. Clusters and etchants are crossed systematically, so this needn't be a workable etch, and one step's rate isn't a film's etch rate.", "cluster_smiles": "C[Si:1](C)(C)[H:2]", "etchant_smiles": "[F-:3]", "numbered_atoms": "1 is the centre, 2 leaves it, and 3 or an atom like it attacks. Protons on N, O, S and halogens are free to move, so the names are of the starting forms.", "total_charge": -1, "method": {"search": "A learned potential (OrbMol-v2), with a correction for the solvent that we fitted to DFT, searched at random for the complexes, intermediates and saddles, with protons passing directly or by way of the other molecules. It kept only paths on which the named etchant breaks the named bond, though a water may bind the centre too, and which leave the cluster's other bonds whole. So an attack by another of the molecules, on another bond or on a capping group may be faster. Most of that search ran on a quicker network that we taught to copy the potential, which then refined the lowest. All structures are closed shells, so no path by way of radicals, or of the solid's own electrons and holes, was searched.", "structures_and_vibrations": "B3LYP-D4 in PySCF, in a C-PCM continuum of water with SMD's radii (but at least 2 Å for metals), then converged the lowest candidates, followed each saddle downhill to both its ends by relaxations in short steps, and gave the vibrations, by differences of its forces. Its basis is def2-SVP on H to F, and def2-TZVP on heavier atoms without the main groups' f functions, with diffuse functions on N, chalcogens and halogens. Every structure, vibration and energy here is from DFT or beyond. ", "energies": "Final energies are single points by PySCF, in the def2-TZVPD basis with density fitting, in SMD's continuum of water at 25 °C, with SMD18's radii for Br and I and at least 2 Å for each metal. Elements past Kr have def2's scalar-relativistic core potentials, and there is no other relativity, no spin–orbit coupling and no counterpoise correction. The second continuum is C-PCM, with 1.2 times the van der Waals radii (1.32 Å for H, and at least 2.4 Å for metals) and no surface tensions. The values in a vacuum are on the same structures. There most ions with two or more negative charges don't bind their last electrons, which only the basis holds in. CCSD(T) is a composite estimate of its basis limit in a vacuum, with ωB97M-V's solvation energy added: Hartree–Fock in quadruple zeta, MP2's correlation extrapolated from triple and quadruple zeta (both by PySCF), and Psi4's DLPNO-CCSD(T) less its local MP2 in triple zeta, with its normal cut-offs, but for a tight one on pairs and looser ones on triples. The bases are jun-cc-pV(n+d)Z for H, B to F and Al to Cl, cc-pwCVnZ for the d block, and aug-cc-pwCVnZ less its highest diffuse shell for the heavier p block, with core potentials from Cu on. The d block's outer cores and the heavier p block's d shells are correlated, and other cores are frozen. On 14 small reactions of ours, the local approximation was 0.014 eV (0.6% of their mean size) from canonical CCSD(T) on average, and at most 0.04 eV (3%), and bound every complex a little too weakly.", "charges_and_bond_orders": "Charges, Wiberg's bond orders (both in intrinsic atomic orbitals) and frontier levels are ωB97M-V's in SMD. Atoms are numbered by their lines in that point's own structure, and angles are in degrees.", "free_energies": "A free energy adds to each method's energy the zero-point and thermal terms of a rigid rotor and harmonic oscillator, with Grimme's free-rotor entropy for soft modes, at 1 mol/L. Each state is the lowest arrangement that was found for it, with no symmetry number or entropy of conformers, so values are for one bond. Changes of conformer and of hydrogen bonds, the moves of protons away from an intermediate's centre or within the reactants' and products' complexes, and a metal's uptake of water are all taken to be fast.", "barriers_and_rates": "The barrier is the largest rise in free energy along the path, from the separate reactants, their complex, or any intermediate that is reached before that rise's top. B3LYP-D4, with estimated thermal terms, judges which minima off the path are so reached. But where such a minimum seemed deep enough to raise the barrier, and its way in lay within about 30 kJ/mol of that top, ωB97M-V at 25 °C settles it for all methods. Every method's barrier is along the path that is lowest by ωB97M-V, which needn't be its own lowest. Rates are Eyring's, with no tunnelling or recrossing. The continuum is that of pure water at 25 °C at every temperature, which is a rough stand-in for a hot or concentrated bath, and its own entropy is counted in the energy. Bringing molecules together costs a gas's entropy here, so a barrier from the separate reactants probably grows too fast with temperature, by roughly 15 kJ/mol in 100 K, and these rates give no reliable activation energy."}, "known_errors": "These calculations missed their check against measurements, in every method. On 31 measured rates of molecules in water, ωB97M-V's barriers are 13 kJ/mol (17%) off on average, which is over a hundredfold in rate. It orders 49 of 53 clearly different pairs of molecules' rates rightly, but its differences are about as far off as the measured ones are large. Against 19 etch rates of Si, Ge and their compounds, each taken as one site's barrier, it's 27 kJ/mol (30%) off, and orders only 16 of 21 clear pairs rightly, so it doesn't predict selectivities. Its 22 activation energies are 30 kJ/mol (51%) too low on average. No molecule tested an oxidation, fluoride's attack on Si, or any bond of Si or Ge but Si–O, and nothing tested HfO₂, ZrO₂, a low-k film or any III–V compound but AlN. For Si–Si and Si–H bonds, ωB97M-V's barriers are 4 kJ/mol (5%) off on average against five etch rates of silicon, in baths with no oxidant. In our own tests, three new searches in place of the one, with an earlier and less thorough way of following them up, moved 102 barriers by 4 kJ/mol (6%) on average, 13 of them by over 10, and by at most 26. Converging and vibrating the structures again in a triple-zeta basis on every atom moved 21 smaller cases' barriers by 1.2 kJ/mol (1.4%) on average, and by at most 4. The forces leave out the grid's response. Adding it, on a finer grid, moved 34 structures' free energies by 0.3 kJ/mol on average (0.4% of a typical barrier), and by at most 3.", "separate_reactants": {"about": "The zero of every level is the cluster alone at 1 mol/L, and the etchant together with its waters at 1 mol/L, each in the continuum.", "cluster": {"centre": "Si2", "centre's_charge": 1.24, "centre's_neighbours": [{"atoms": "Si2–H8", "group": "H, which leaves", "length_ang": 1.496, "bond_order": 0.91, "charge": -0.2}, {"atoms": "Si2–C1", "group": "CH₃", "length_ang": 1.874, "bond_order": 0.87, "charge": -0.89, "angle_from_the_leaving_atom": 108}, {"atoms": "Si2–C3", "group": "CH₃", "length_ang": 1.875, "bond_order": 0.87, "charge": -0.89, "angle_from_the_leaving_atom": 108}, {"atoms": "Si2–C4", "group": "CH₃", "length_ang": 1.875, "bond_order": 0.87, "charge": -0.89, "angle_from_the_leaving_atom": 108}], "highest_filled_eV": -10.604, "lowest_empty_eV": 1.305}, "etchant_with_its_waters": {"molecules": "F⁻ + 3 H₂O", "highest_filled_eV": -11.043, "imaginary_modes_counted_as_real_per_cm": ["44i"]}}, "mechanism": "associative: the centre takes a new group, and the bond breaks afterwards", "lowest_path_found": [{"point": "the reactants' complex", "molecules": "SiC₃H₁₀ + F⁻ + 3 H₂O", "free_energy_at_25_C_kJ_per_mol": {"ωB97M-V": 26.7, "PBE0-D3(BJ)": 26.2, "r²SCAN-D4": 24.6, "LC-ωPBE-D3(BJ)": 27.4, "CCSD(T)": 28.6, "ωB97M-V in C-PCM": 38.5}, "energy_without_thermal_terms_by_ωB97M-V_kJ_per_mol": -24.1, "centre": "Si2", "centre's_charge": 1.23, "centre's_neighbours": [{"atoms": "Si2–H5", "group": "H, which leaves", "length_ang": 1.497, "bond_order": 0.91, "charge": -0.19}, {"atoms": "Si2–C1", "group": "CH₃", "length_ang": 1.874, "bond_order": 0.87, "charge": -0.89, "angle_from_the_leaving_atom": 108}, {"atoms": "Si2–C3", "group": "CH₃", "length_ang": 1.874, "bond_order": 0.87, "charge": -0.89, "angle_from_the_leaving_atom": 108}, {"atoms": "Si2–C4", "group": "CH₃", "length_ang": 1.874, "bond_order": 0.87, "charge": -0.89, "angle_from_the_leaving_atom": 108}], "imaginary_modes_counted_as_real_per_cm": ["32i"]}, {"point": "saddle 1", "what": "Between the two ends of its descents, Si2–F6 forms.", "unstable_mode_per_cm": "102i", "that_mode_mostly_changes": ["Si2–F6"], "free_energy_at_25_C_kJ_per_mol": {"ωB97M-V": 100.5, "PBE0-D3(BJ)": 109.3, "r²SCAN-D4": 101.8, "LC-ωPBE-D3(BJ)": 112.2, "CCSD(T)": 107.1, "ωB97M-V in C-PCM": 100.2}, "energy_without_thermal_terms_by_ωB97M-V_kJ_per_mol": 37.8, "centre": "Si2", "centre's_charge": 1.27, "centre's_neighbours": [{"atoms": "Si2–H5", "group": "H, which leaves", "length_ang": 1.576, "bond_order": 0.72, "charge": -0.32}, {"atoms": "Si2–C1", "group": "CH₃", "length_ang": 1.893, "bond_order": 0.85, "charge": -0.87, "angle_from_the_leaving_atom": 94}, {"atoms": "Si2–C3", "group": "CH₃", "length_ang": 1.884, "bond_order": 0.85, "charge": -0.87, "angle_from_the_leaving_atom": 97}, {"atoms": "Si2–C4", "group": "CH₃", "length_ang": 1.893, "bond_order": 0.84, "charge": -0.87, "angle_from_the_leaving_atom": 94}, {"atoms": "Si2–F6", "group": "F", "length_ang": 2.148, "bond_order": 0.2, "charge": -0.74, "hydrogen_bonds_accepted": 1, "angle_from_the_leaving_atom": 174}]}, {"point": "intermediate 1", "what": "an adduct", "molecules": "SiC₃H₁₀F⁻ + 3 H₂O", "free_energy_at_25_C_kJ_per_mol": {"ωB97M-V": 96.1, "PBE0-D3(BJ)": 104.5, "r²SCAN-D4": 96.5, "LC-ωPBE-D3(BJ)": 108.3, "CCSD(T)": 101.5, "ωB97M-V in C-PCM": 94.7}, "energy_without_thermal_terms_by_ωB97M-V_kJ_per_mol": 33.5, "centre": "Si2", "centre's_charge": 1.3, "centre's_neighbours": [{"atoms": "Si2–H5", "group": "H, which leaves", "length_ang": 1.603, "bond_order": 0.68, "charge": -0.34}, {"atoms": "Si2–C1", "group": "CH₃", "length_ang": 1.9, "bond_order": 0.83, "charge": -0.87, "angle_from_the_leaving_atom": 92}, {"atoms": "Si2–C3", "group": "CH₃", "length_ang": 1.9, "bond_order": 0.83, "charge": -0.87, "angle_from_the_leaving_atom": 92}, {"atoms": "Si2–C4", "group": "CH₃", "length_ang": 1.888, "bond_order": 0.84, "charge": -0.88, "angle_from_the_leaving_atom": 94}, {"atoms": "Si2–F6", "group": "F", "length_ang": 1.993, "bond_order": 0.27, "charge": -0.71, "hydrogen_bonds_accepted": 1, "angle_from_the_leaving_atom": 174}]}, {"point": "saddle 2", "what": "Between the two ends of its descents, Si2–H5 breaks.", "unstable_mode_per_cm": "225i", "that_mode_mostly_changes": ["Si2–H5"], "free_energy_at_25_C_kJ_per_mol": {"ωB97M-V": 104.5, "PBE0-D3(BJ)": 106.0, "r²SCAN-D4": 97.5, "LC-ωPBE-D3(BJ)": 115.6, "CCSD(T)": 114.7, "ωB97M-V in C-PCM": 104.3}, "energy_without_thermal_terms_by_ωB97M-V_kJ_per_mol": 52.9, "centre": "Si2", "centre's_charge": 1.57, "centre's_neighbours": [{"atoms": "Si2–H5", "group": "H, which leaves", "length_ang": 2.451, "bond_order": 0.14, "charge": -0.51}, {"atoms": "Si2–C1", "group": "CH₃", "length_ang": 1.874, "bond_order": 0.84, "charge": -0.9, "angle_from_the_leaving_atom": 81}, {"atoms": "Si2–C3", "group": "CH₃", "length_ang": 1.873, "bond_order": 0.84, "charge": -0.9, "angle_from_the_leaving_atom": 82}, {"atoms": "Si2–C4", "group": "CH₃", "length_ang": 1.875, "bond_order": 0.84, "charge": -0.9, "angle_from_the_leaving_atom": 78}, {"atoms": "Si2–F6", "group": "F", "length_ang": 1.697, "bond_order": 0.53, "charge": -0.64, "hydrogen_bonds_accepted": 0, "angle_from_the_leaving_atom": 178}]}, {"point": "intermediate 2", "what": "an intermediate with the bond broken and a new group on the centre", "molecules": "SiC₃H₉F + H⁻ + 3 H₂O", "free_energy_at_25_C_kJ_per_mol": {"ωB97M-V": 78.1, "PBE0-D3(BJ)": 77.9, "r²SCAN-D4": 70.1, "LC-ωPBE-D3(BJ)": 87.8, "CCSD(T)": 86.9, "ωB97M-V in C-PCM": 82.3}, "energy_without_thermal_terms_by_ωB97M-V_kJ_per_mol": 33.5, "centre": "Si2", "centre's_charge": 1.65, "centre's_neighbours": [{"atoms": "Si2–H5", "group": "H, which leaves", "length_ang": 5.119, "bond_order": 0, "charge": -0.58}, {"atoms": "Si2–C1", "group": "CH₃", "length_ang": 1.854, "bond_order": 0.85, "charge": -0.92, "angle_from_the_leaving_atom": 125}, {"atoms": "Si2–C3", "group": "CH₃", "length_ang": 1.855, "bond_order": 0.84, "charge": -0.92, "angle_from_the_leaving_atom": 62}, {"atoms": "Si2–C4", "group": "CH₃", "length_ang": 1.855, "bond_order": 0.85, "charge": -0.92, "angle_from_the_leaving_atom": 119}, {"atoms": "Si2–F6", "group": "F", "length_ang": 1.668, "bond_order": 0.58, "charge": -0.57, "hydrogen_bonds_accepted": 2, "angle_from_the_leaving_atom": 43}]}, {"point": "saddle 3", "what": "Between the two ends of its descents, H21 moves from O8 to H5.", "unstable_mode_per_cm": "1341i", "that_mode_mostly_changes": ["H5–H21", "O8–H21"], "free_energy_at_25_C_kJ_per_mol": {"ωB97M-V": 92.3, "PBE0-D3(BJ)": 90.3, "r²SCAN-D4": 76.1, "LC-ωPBE-D3(BJ)": 103.2, "CCSD(T)": 103.5, "ωB97M-V in C-PCM": 87.4}, "energy_without_thermal_terms_by_ωB97M-V_kJ_per_mol": 50.8, "centre": "Si2", "centre's_charge": 1.65, "centre's_neighbours": [{"atoms": "Si2–H5", "group": "H₂, which leaves", "length_ang": 4.767, "bond_order": 0, "charge": -0.48}, {"atoms": "Si2–C1", "group": "CH₃", "length_ang": 1.855, "bond_order": 0.84, "charge": -0.92, "angle_from_the_leaving_atom": 62}, {"atoms": "Si2–C3", "group": "CH₃", "length_ang": 1.855, "bond_order": 0.84, "charge": -0.92, "angle_from_the_leaving_atom": 63}, {"atoms": "Si2–C4", "group": "CH₃", "length_ang": 1.856, "bond_order": 0.84, "charge": -0.92, "angle_from_the_leaving_atom": 168}, {"atoms": "Si2–F6", "group": "F", "length_ang": 1.663, "bond_order": 0.59, "charge": -0.58, "hydrogen_bonds_accepted": 1, "angle_from_the_leaving_atom": 86}], "other_changing_bonds": [{"atoms": "H5–H21", "length_ang": 1.054, "bond_order": 0.5}, {"atoms": "O8–H21", "length_ang": 1.212, "bond_order": 0.42}], "other_imaginary_modes_counted_as_real_per_cm": ["18i"]}, {"point": "the products' complex", "molecules": "SiC₃H₉F + OH⁻ + H₂ + 2 H₂O", "free_energy_at_25_C_kJ_per_mol": {"ωB97M-V": 4.4, "PBE0-D3(BJ)": 12.5, "r²SCAN-D4": -2.2, "LC-ωPBE-D3(BJ)": 12.3, "CCSD(T)": 6.7, "ωB97M-V in C-PCM": 11.9}, "energy_without_thermal_terms_by_ωB97M-V_kJ_per_mol": -19.0, "centre": "Si2", "centre's_charge": 1.64, "centre's_neighbours": [{"atoms": "Si2–H5", "group": "H₂, which leaves", "length_ang": 3.69, "bond_order": 0, "charge": -0.0}, {"atoms": "Si2–C1", "group": "CH₃", "length_ang": 1.856, "bond_order": 0.84, "charge": -0.92}, {"atoms": "Si2–C3", "group": "CH₃", "length_ang": 1.856, "bond_order": 0.84, "charge": -0.92}, {"atoms": "Si2–C4", "group": "CH₃", "length_ang": 1.856, "bond_order": 0.84, "charge": -0.91}, {"atoms": "Si2–F6", "group": "F", "length_ang": 1.661, "bond_order": 0.59, "charge": -0.59, "hydrogen_bonds_accepted": 1}], "imaginary_modes_counted_as_real_per_cm": ["55i"]}], "barrier": {"at_25_C_kJ_per_mol": {"ωB97M-V": 104.5, "PBE0-D3(BJ)": 109.3, "r²SCAN-D4": 101.8, "LC-ωPBE-D3(BJ)": 115.6, "CCSD(T)": 114.7, "ωB97M-V in C-PCM": 104.3}, "range_over_the_methods_kJ_per_mol": 13.8, "that_range_as_percent_of_ωB97M-V's_barrier": 13, "by_ωB97M-V_it_runs": "from the separate reactants to saddle 2", "its_parts_by_ωB97M-V_kJ_per_mol": {"energy_in_a_vacuum": 10.0, "the_continuum": 42.9, "zero_point_energy": -1.5, "thermal_enthalpy": -2.2, "minus_T_times_entropy": 55.3}, "the_same_rise_by_the_structures'_B3LYP-D4_kJ_per_mol": 129.2}, "rates": [{"celsius": 25, "barrier_by_ωB97M-V_kJ_per_mol": 104.5, "log10_of_the_rate_per_second_with_1_mol_per_L_of_etchant": {"ωB97M-V": -5.5, "PBE0-D3(BJ)": -6.4, "r²SCAN-D4": -5.0, "LC-ωPBE-D3(BJ)": -7.5, "CCSD(T)": -7.3, "ωB97M-V in C-PCM": -5.5}, "log10_of_the_dilute_rate_constant_from_the_separate_reactants_by_ωB97M-V_L_per_mol_s": -5.5}, {"celsius": 80, "barrier_by_ωB97M-V_kJ_per_mol": 114.7, "log10_of_the_rate_per_second_with_1_mol_per_L_of_etchant": {"ωB97M-V": -4.1, "PBE0-D3(BJ)": -4.8, "r²SCAN-D4": -3.7, "LC-ωPBE-D3(BJ)": -5.7, "CCSD(T)": -5.6, "ωB97M-V in C-PCM": -4.1}}], "another_path": {"mechanism": "associative: the centre takes a new group, and the bond breaks afterwards", "points": ["the reactants' complex", "saddle 1", "intermediate 1", {"point": "saddle 4", "what": "Between the two ends of its descents, Si2–H5 breaks and H24 moves from O9 to H5.", "unstable_mode_per_cm": "1073i", "that_mode_mostly_changes": ["O9–H24", "H5–H24"], "free_energy_at_25_C_kJ_per_mol": {"ωB97M-V": 116.7, "PBE0-D3(BJ)": 112.7, "r²SCAN-D4": 101.2, "LC-ωPBE-D3(BJ)": 124.3, "CCSD(T)": 124.1, "ωB97M-V in C-PCM": 114.3}, "energy_without_thermal_terms_by_ωB97M-V_kJ_per_mol": 72.0, "centre": "Si2", "centre's_charge": 1.51, "centre's_neighbours": [{"atoms": "Si2–H5", "group": "H₂, which leaves", "length_ang": 1.958, "bond_order": 0.26, "charge": -0.34}, {"atoms": "Si2–C1", "group": "CH₃", "length_ang": 1.884, "bond_order": 0.83, "charge": -0.89, "angle_from_the_leaving_atom": 85}, {"atoms": "Si2–C3", "group": "CH₃", "length_ang": 1.885, "bond_order": 0.83, "charge": -0.89, "angle_from_the_leaving_atom": 82}, {"atoms": "Si2–C4", "group": "CH₃", "length_ang": 1.884, "bond_order": 0.83, "charge": -0.89, "angle_from_the_leaving_atom": 83}, {"atoms": "Si2–F6", "group": "F", "length_ang": 1.733, "bond_order": 0.48, "charge": -0.67, "hydrogen_bonds_accepted": 0, "angle_from_the_leaving_atom": 178}], "other_changing_bonds": [{"atoms": "H5–H24", "length_ang": 1.016, "bond_order": 0.44}, {"atoms": "O9–H24", "length_ang": 1.229, "bond_order": 0.42}]}, "the products' complex"], "barrier_at_25_C_kJ_per_mol": {"ωB97M-V": 116.7, "PBE0-D3(BJ)": 112.7, "r²SCAN-D4": 101.8, "LC-ωPBE-D3(BJ)": 124.3, "CCSD(T)": 124.1, "ωB97M-V in C-PCM": 114.3}}, "net_reaction": {"about": "That bond's reaction with the neutral reagent, between separate molecules in the continuum with no explicit water, each at 1 mol/L but for water, which is pure. Against eight measured equilibria, ωB97M-V's net reactions are 28 kJ/mol (109%) too favourable for the four in which HF replaces a borate's OH, and 6 (47%) off on average for the rest. Against the NBS tables (Wagman et al., J. Phys. Chem. Ref. Data 11, Suppl. 2, 1982), ωB97M-V in SMD hydrates a lone HF 14 kJ/mol (43%) too weakly, and a water 4 kJ/mol (16%) too strongly, which by itself makes the side with HF too high.", "smiles": "C[SiH](C)C + F >> C[Si](C)(C)F + [H][H]", "free_energy_at_25_C_kJ_per_mol": {"ωB97M-V": -122.8, "PBE0-D3(BJ)": -112.9, "r²SCAN-D4": -128.9, "LC-ωPBE-D3(BJ)": -117.8, "CCSD(T)": -119.8, "ωB97M-V in C-PCM": -126.5}, "energy_without_thermal_terms_by_ωB97M-V_kJ_per_mol": -117.8}, "other_saddles_or_held_points": {"about": "These are the structures' own B3LYP-D4 energies, with no thermal terms, above the reactants' complex. None is on the paths above.", "list": [{"between": ["the reactants' complex", "intermediate 2"], "is_a_saddle": true, "energy_kJ_per_mol": 108.5, "changing_bonds_ang": ["Si–H 2.50"]}]}, "starts_in_the_search": 9746, "series": ["Si–H, with H or CH₃ on the centre, in which what changes is the number of CH₃ groups on the centre", "Si(CH₃)₃–H with each etchant"], "structures_ang": {"the separate cluster": ["C -0.802 -1.274 -0.955", "Si 0.123 0.254 -0.388", "C -0.971 1.323 0.696", "C 1.690 -0.223 0.523", "H -1.103 -1.887 -0.088", "H -1.715 -1.003 -1.512", "H -0.175 -1.900 -1.612", "H 0.505 1.048 -1.597", "H -1.276 0.770 1.601", "H -1.886 1.628 0.161", "H -0.444 2.236 1.018", "H 2.350 -0.835 -0.114", "H 2.254 0.670 0.840", "H 1.449 -0.810 1.425"], "the reactants' complex": ["C -1.333 1.140 -1.205", "Si -0.055 1.738 0.029", "C 1.665 1.219 -0.504", "C -0.440 1.096 1.746", "H -0.102 3.234 0.066", "F 0.065 -2.585 0.069", "O 1.943 -1.845 1.691", "O 0.602 -1.900 -2.370", "O -2.374 -1.984 0.695", "H -2.349 1.447 -0.907", "H -1.134 1.543 -2.212", "H -1.315 0.040 -1.270", "H 1.733 0.120 -0.563", "H 2.427 1.569 0.213", "H 1.915 1.628 -1.497", "H -0.413 -0.005 1.761", "H 0.294 1.465 2.482", "H -1.444 1.415 2.074", "H 1.214 -2.112 1.062", "H 2.082 -0.903 1.518", "H 0.533 -0.934 -2.389", "H 0.393 -2.147 -1.425", "H -1.428 -2.194 0.452", "H -2.477 -1.045 0.484"], "saddle 1": ["C 1.596 0.723 -0.044", "Si 0.595 -0.851 -0.365", "C 1.510 -2.246 -1.239", "C -1.293 -0.986 -0.324", "H 0.784 -1.404 1.099", "F 0.225 0.072 -2.269", "O -0.315 0.333 2.757", "O -1.414 2.397 1.188", "O -1.076 2.265 -1.688", "H 2.062 1.120 -0.957", "H 2.388 0.517 0.696", "H 0.958 1.516 0.375", "H 1.012 -3.210 -1.037", "H 2.539 -2.325 -0.848", "H 1.565 -2.108 -2.329", "H -1.742 -0.056 0.058", "H -1.599 -1.799 0.355", "H -1.720 -1.176 -1.319", "H -1.019 -0.131 3.236", "H 0.100 -0.361 2.196", "H -1.044 1.650 1.715", "H -2.367 2.372 1.364", "H -1.167 2.262 -0.714", "H -0.580 1.427 -1.907"], "intermediate 1": ["C -0.354 -1.605 -0.276", "Si -0.002 -0.293 1.052", "C 0.161 1.580 0.781", "C -0.064 -0.881 2.845", "H 1.582 -0.495 0.915", "F -1.970 0.025 1.036", "O 2.322 0.228 -1.470", "O 0.007 1.061 -2.832", "O -2.500 0.948 -1.409", "H -1.333 -2.090 -0.142", "H 0.429 -2.381 -0.264", "H -0.345 -1.153 -1.281", "H 1.085 1.946 1.260", "H 0.243 1.814 -0.293", "H -0.691 2.151 1.180", "H 0.574 -0.240 3.477", "H 0.336 -1.907 2.920", "H -1.080 -0.878 3.269", "H 2.095 -0.070 -0.555", "H 2.704 -0.556 -1.892", "H -0.057 0.491 -3.613", "H 0.804 0.736 -2.351", "H -1.630 0.962 -1.858", "H -2.314 0.605 -0.499"], "saddle 2": ["C -2.297 -0.615 0.584", "Si -0.693 -0.132 1.424", "C 0.094 1.474 0.867", "C 0.432 -1.526 1.981", "H 0.212 -0.923 -0.712", "F -1.279 0.380 2.933", "O 2.528 -0.250 -0.939", "O 1.680 1.434 -3.028", "O -0.794 0.165 -2.622", "H -2.560 0.109 -0.204", "H -2.230 -1.608 0.115", "H -3.121 -0.631 1.317", "H -0.446 2.323 1.320", "H 1.143 1.527 1.201", "H 0.080 1.596 -0.224", "H 0.348 -1.674 3.071", "H 1.485 -1.304 1.747", "H 0.173 -2.472 1.482", "H 1.553 -0.548 -0.818", "H 2.725 0.252 -0.133", "H 2.112 0.918 -2.311", "H 0.756 1.099 -2.993", "H -1.508 0.711 -2.260", "H -0.393 -0.307 -1.801"], "intermediate 2": ["C 1.219 2.452 1.149", "Si 1.205 0.769 0.371", "C 0.357 -0.508 1.415", "C 2.876 0.226 -0.224", "H -2.943 -1.508 -1.582", "F 0.269 0.916 -1.001", "O -2.718 -2.537 0.685", "O -0.555 -1.584 -2.388", "O -2.678 0.916 -0.912", "H 1.656 3.202 0.469", "H 1.825 2.433 2.070", "H 0.199 2.775 1.417", "H 0.911 -0.652 2.357", "H -0.670 -0.196 1.666", "H 0.313 -1.478 0.892", "H 3.318 0.972 -0.904", "H 2.814 -0.738 -0.755", "H 3.557 0.100 0.634", "H -1.945 -2.101 1.076", "H -2.800 -2.116 -0.228", "H -0.184 -0.763 -2.027", "H -1.509 -1.570 -2.072", "H -2.803 -0.045 -1.174", "H -1.713 1.032 -0.934"], "saddle 3": ["C -0.336 -1.189 -1.546", "Si 1.204 -0.960 -0.537", "C 0.922 -1.250 1.273", "C 2.651 -1.913 -1.205", "H -2.923 0.574 1.290", "F 1.617 0.643 -0.685", "O -2.652 1.895 -0.963", "O -1.261 1.755 2.276", "O -0.165 2.774 0.064", "H -0.164 -0.927 -2.603", "H -0.655 -2.244 -1.503", "H -1.159 -0.567 -1.160", "H 0.100 -0.623 1.652", "H 0.653 -2.306 1.444", "H 1.830 -1.030 1.859", "H 2.449 -2.995 -1.136", "H 2.835 -1.667 -2.263", "H 3.567 -1.700 -0.631", "H -2.842 1.366 -0.149", "H -1.764 2.265 -0.762", "H -2.162 1.127 1.764", "H -1.715 2.434 2.798", "H -0.530 2.423 0.931", "H 0.499 2.118 -0.208"], "the products' complex": ["C 0.802 0.816 -1.590", "Si 1.085 -0.047 0.029", "C -0.078 -1.467 0.303", "C 2.862 -0.515 0.294", "H 1.718 -1.016 3.532", "F 0.727 1.071 1.203", "O -3.127 1.207 -0.625", "O -2.132 1.498 1.752", "O -2.585 -0.634 -2.346", "H 0.975 0.115 -2.424", "H -0.234 1.184 -1.662", "H 1.487 1.670 -1.712", "H -1.127 -1.138 0.247", "H 0.081 -2.234 -0.474", "H 0.092 -1.935 1.286", "H 3.524 0.362 0.201", "H 3.011 -0.962 1.290", "H 3.169 -1.256 -0.462", "H -3.205 2.065 -1.066", "H 1.032 -1.043 3.860", "H -1.173 1.397 1.654", "H -2.506 1.398 0.804", "H -2.779 0.117 -1.669", "H -1.621 -0.653 -2.425"], "saddle 4": ["C 1.200 -0.606 -0.962", "Si -0.399 0.256 -1.459", "C -1.837 -0.801 -2.066", "C -0.760 1.966 -0.756", "H -1.061 -0.350 0.281", "F 0.133 0.788 -3.021", "O 1.672 1.722 2.473", "O 1.579 -2.518 2.219", "O -0.016 -0.352 2.267", "H 1.638 -0.132 -0.069", "H 1.949 -0.570 -1.770", "H 1.013 -1.663 -0.713", "H -1.908 -0.800 -3.167", "H -1.724 -1.844 -1.729", "H -2.793 -0.429 -1.661", "H -0.176 2.141 0.161", "H -0.519 2.766 -1.475", "H -1.825 2.058 -0.486", "H 1.330 2.407 1.880", "H 1.015 0.973 2.398", "H 0.972 -1.726 2.258", "H 1.844 -2.567 1.289", "H -0.728 -0.372 2.925", "H -0.598 -0.347 1.185"]}, "run_times": ["search by a learned potential (OrbMol-v2) plus a model of solvation (24 atoms): 558 s on 32 vCPUs (Intel Xeon).", "convergence of saddles, with the descents to their ends, by B3LYP-D4 in C-PCM water, in PySCF, 6 runs (24 atoms): 324 to 991 s each on 8 vCPUs (AMD EPYC, Intel Xeon).", "relaxation of the lowest candidates by B3LYP-D4 in C-PCM water, in PySCF, 4 runs (24 atoms): 272 to 355 s each on 8 vCPUs (AMD EPYC, Intel Xeon).", "vibrations by B3LYP-D4 in C-PCM water, in PySCF, 8 runs (24 atoms): 357 to 542 s each on 16 vCPUs (AMD EPYC).", "def2-TZVPD single points in PySCF, in four functionals in SMD water, and in ωB97M-V also in C-PCM and a vacuum, 16 runs (2 to 24 atoms): 5 to 636 s each on 4 vCPUs (AMD EPYC, Intel Xeon).", "search by a learned potential (OrbMol-v2) plus a model of solvation, 3 runs (10 to 14 atoms): 19 to 170 s each on 16 vCPUs (AMD EPYC, Intel Xeon).", "relaxation of the lowest candidates by B3LYP-D4 in C-PCM water, in PySCF, 5 runs (2 to 14 atoms): 12 to 149 s each on 4 vCPUs (AMD EPYC, Intel Xeon).", "vibrations by B3LYP-D4 in C-PCM water, in PySCF, 5 runs (2 to 14 atoms): 4 to 202 s each on 4 vCPUs (AMD EPYC, Intel Xeon).", "search by a learned potential (OrbMol-v2) plus a model of solvation, 2 runs (2 atoms): 11 to 13 s each on 4 vCPUs (AMD EPYC)."]}